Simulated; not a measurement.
{"formula": "LaSc2Cu4Al", "space_group": "R-3m", "property": "plasma frequency and Fermi velocity", "method": {"name": "r²SCAN", "program": "The DFT code and BoltzTraP2 26.3.1", "known_error": "In our tests on 28 metals, its plasma frequencies missed the measured ones by 13% in the median and were mostly too high, most of all in the magnets Fe and FeSn, at 1.7 and 2.6 times the measured."}, "notes": ["BoltzTraP2 interpolated the bands from 144 irreducible k-points. The sums over the Fermi surface are at 300 K, without spin–orbit coupling. The plasma frequency is Drude's, unscreened. All electrons are taken to have one mean free path λ, which isn't calculated. Correlations that make electrons heavier are left out."], "values": {"plasma_frequency_eV": 2.56, "rms_fermi_velocity_1e5_m_per_s": 2.72, "resistivity_times_mean_free_path_1e-16_ohm_m2": 22.9, "lowest_plasma_frequency_eV": 2.35, "highest_plasma_frequency_eV": 2.66, "resistivity_times_mean_free_path_along_best_axis_1e-16_ohm_m2": 20.8, "resistivity_times_mean_free_path_along_worst_axis_1e-16_ohm_m2": 28.5}, "structure": {"cell": {"a": 4.409, "c": 26.452}, "sites": [["La", "3a", 0, 0, 0], ["Sc", "6c", 0, 0, 0.2323], ["Cu", "6c", 0, 0, 0.1266], ["Cu", "6c", 0, 0, 0.4067], ["Al", "3b", 0, 0, 0.5]], "relaxed_in": "r²SCAN", "starting_structure": "a calculated one from the Alexandria database"}, "ground_state": {"method": "r²SCAN", "program": "dft", "energy_above_hull_meV_per_atom": 87, "magnetic_order": "none"}, "notes_on_the_results": {"notes": ["The plasma frequency is 2.66 eV in the ab plane and 2.35 along c, with a root mean square of 2.56. On their own k-mesh, these sums have 0.63 states per eV and atom at the Fermi level.", "The resistivity times λ is 20.8 × 10⁻¹⁶ Ω m² in the ab plane and 28.5 along c, with a harmonic mean of 22.9."]}, "run_times": {"this_property": ["r²SCAN single point with band energies (8 atoms, 392 k-points, bands at 66 k-points): 17 s on 4 vCPUs (AMD EPYC).", "r²SCAN single point with band energies, 2 runs (8 atoms, 392 k-points): 8 s (bands at 144 k-points) and 15 s (bands at 320 k-points) on 16 vCPUs (AMD EPYC).", "BoltzTraP2, band interpolation and Boltzmann transport, 2 runs (8 atoms): 3 s (4 bands, 66 irreducible k-points) and 3 s (5 bands, 144 irreducible k-points) on 4 vCPUs (AMD EPYC).", "Together these used 7.7 vCPU-minutes."]}}